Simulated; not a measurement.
{"step": "Ni(tmeda)Cl2* + Al(CH3)2* → Ni(tmeda)Cl* + Al(CH3)2Cl*", "abbreviations": {"tmeda": "tetramethylethylenediamine, C6H16N2"}, "face": "NiAl(100)", "about": "Part of a network of reactions for the thermal atomic layer deposition of NiAl on itself. The slab was cut from the crystal at rev-vdW-DF2's lattice (a = 2.881 Å), and is 8.6 Å thick, with its lowest 57% of atoms held and Al outermost. In rev-vdW-DF2 its surface energy is 26% above that of the lowest face that was tried, (110), at chemical potentials midway between those of the film's equilibria with its two neighbouring solids. In rev-vdW-DF2's tests of this slab with Cl, CO and an adatom, a finer k-mesh than the energies' moved an energy of adsorption by up to 0.02 eV (1.4%), a wider cell (where the site was the same) by 0.007 eV (0.4%), and more held layers by 0.03 eV (1.9%), where the percentages are of those energies' mean size.", "method": "Plane-wave PAW DFT in our DFT code. rev-vdW-DF2 made the structures and vibrations, from starts that learned potentials proposed, and r²SCAN+rVV10, optB88-vdW and RPBE are single points on those structures. optB88-vdW is close kin to rev-vdW-DF2, so their agreement shows little, and RPBE has no dispersion, so it binds large fragments too weakly. A star marks what is adsorbed. Each fragment is alone in its cell on a clean face, where a film that grows is crowded and rough. Energies are electronic, with no zero-point energy unless they say so. The slab is Al72Ni54, with its lowest 72 atoms held, in a cell of 1.49 nm² by 30 Å, with a dipole correction. Its k-mesh is 2×2 shifted for structures and 3×3 shifted for energies, which are extrapolated from a Gaussian smearing of 0.2 eV. Each energy had a search for lower electronic states. rev-vdW-DF2's also tested for a magnet, and the other methods have spin only where it found one. Wavenumbers are with the slab held still, so by the reduced mass the stretch of a bond to one of its atoms is too low, by up to about half where that atom is much the lighter. Reactants and products are each at their lowest found, and apart, from runs that aren't among those timed here. For a metal complex that any cycle doses, a whole silane, H2, O2, O3 and N2O, that is only among the forms in which it lands from the gas. Atoms count as bonded within 1.22 times the sum of their covalent radii plus 0.1 Å, and hollows of different stacking aren't told apart.", "search": "The learned potential PET-MAD began 36 scans and 80 guesses with the bonds half made, and refined the lowest. Another learned potential climbed from 32 copies of the lowest tops. A second search began from a low pose of Ni(tmeda)Cl2* that DFT had relaxed. DFT tried 3 of the lowest paths, and a lower one may exist. Moves between sites and conformers are taken to be faster than the step. One calculator jumped between all these structures, which is the likely cause of any warning on its trajectory's energy.", "known_errors": ["Against 15 barriers of small molecules on Ru, Rh, Ir and NiAl, derived from measurements (three are those of functionals that match molecular beams, one of them RPBE), the mean absolute error was 0.41 eV (46% of the mean size) in rev-vdW-DF2, 0.50 (55%) in r²SCAN+rVV10, 0.35 (39%) in optB88-vdW and 0.16 (18%) in RPBE. On average rev-vdW-DF2 put the 7 from the gas 0.56 eV (77%) too low, the 5 splittings on the surface 0.29 eV (31%) too low and the 3 recombinations 0.28 eV (22%) too high. In rev-vdW-DF2, 29 differences between them of over 0.2 eV (0.87 on average) were 58% off, and 86% had the right sign. So rev-vdW-DF2 missed our pass mark (0.2 eV and 25%, with differences under 50% off and 85% right in sign). RPBE met it. Trends between faces are barely tested. No measured case had a halogen, a precursor or a large ligand, or was on Mo or a silicide.", "In all 26 whole reactions that were checked against tabulated enthalpies (of metal halides, carbonyls and RuO₄), all four methods put the way from the gaseous precursor to the film too far uphill, by a mean 1.6 to 1.9 eV a molecule (47% to 57% of the mean size). Their spread doesn't show this error, and how it's shared among the steps is unknown.", "A random 162 steps were searched again on PET-MAD alone, about three times as hard and from another seed. In rev-vdW-DF2 its top was over 0.1 eV lower (about 14% of a typical barrier) in 24, and that much higher in 11. Only 10 of the lower ones were converged saddles that lead to the products, and those were at most 0.5 eV lower.", "As a test of the program alone, VASP made r²SCAN+rVV10 single points on the same structures for 1099 steps of smaller fragments without spin. Its barriers differed from our DFT code's by a mean 0.004 eV (0.6% of their mean size), and by at most 0.03."], "outcome": "On the lowest proposed path DFT couldn't converge this step's saddle, so the barrier is only an estimate, which may be too high or too low. The top is no stationary point: DFT relaxed it with its reacting coordinates held where PET-MAD's path was highest, and with springs on any other bond within the adsorbate that was about to part. ", "reaction_energy_eV": {"rev-vdW-DF2": -0.14, "r²SCAN+rVV10": -0.07, "optB88-vdW": -0.16, "RPBE": -0.15, "range": "0.09 eV, 69% of their mean size (0.09 eV without RPBE)", "signs": "agree"}, "in_rev-vdW-DF2": {"apart": {"Ni(tmeda)Cl2*": "Ni to 4 Al; N to 1 Al; Cl to 1 Al (×2)", "Al(CH3)2*": "Al to 4 Al; C to 1 Al", "Al(CH3)2Cl*": "Al to 2 Al; C to 1 Al; Cl to 1 Al", "Ni(tmeda)Cl*": "Ni to 4 Al and 1 Ni; N to 1 Al; Cl to 1 Al"}, "at_the_top": {"bonds_to_the_slab_Å": {"Ni1–Al(s)": [2.33, 2.41, 2.54, 2.56], "Ni1–Ni(s)": [2.73], "N17–Al(s)": [2.25], "Cl26–Al(s)": [2.27], "Cl27–Al(s)": [2.4, 2.59], "Al28–Al(s)": [2.61, 2.69, 2.77, 2.85], "C29–Al(s)": [2.12]}, "own_bonds_Å": {"Ni1–N6": 2.09, "C2–N6": 1.49, "N6–C7": 1.48, "N6–C11": 1.49, "C11–C14": 1.52, "C14–N17": 1.5, "N17–C18": 1.49, "N17–C22": 1.49, "Ni1–Cl26": 2.44, "Al28–C29": 2.36, "Al28–C33": 1.99}, "bader_charge_e": "not given, as its basins were doubtful", "work_function_eV": {"clean": 4.24, "with_it": 3.27}, "d_band_centre_of_the_bonded_atoms_when_clean_eV": -1.97, "largest_move_of_a_slab_atom_Å": 0.19, "wavenumbers_cm-1": "35 73 75 76 78 91 95 102 106 117 122 137 138 140 151 156 163 169 179 185 193 198 219 223 229 240 254 258 290 299 315 321 333 351 376 438 452 472 495 509 518 598 620 653 656 780 804 845 949 971 992 1003 1052 1055 1079 1087 1116 1131 1157 1168 1170 1174 1210 1221 1260 1291 1332 1375 1375 1377 1384 1392 1392 1403 1408 1411 1414 1422 1426 1427 1433 1439 1444 1446 1449 1461 2864 2880 2883 2896 2897 2910 2911 2914 2922 2948 2965 2973 2984 2992 2993 2996 3001 3003 3022 3026 3036 3068", "structure_Å": "Ni1 0.00 0.00 1.37; C2 -0.27 0.52 4.29; H3 -0.12 1.57 4.02; H4 -0.85 0.44 5.23; H5 0.72 0.06 4.43; N6 -0.98 -0.20 3.20; C7 -0.96 -1.65 3.53; H8 0.07 -2.02 3.51; H9 -1.55 -2.20 2.78; H10 -1.40 -1.82 4.53; C11 -2.40 0.24 3.16; H12 -2.89 -0.08 4.10; H13 -2.89 -0.31 2.33; C14 -2.51 1.75 2.98; H15 -1.72 2.11 2.31; H16 -2.37 2.24 3.96; N17 -3.82 2.24 2.42; C18 -3.93 3.65 2.88; H19 -3.96 3.68 3.98; H20 -3.06 4.23 2.52; H21 -4.85 4.10 2.47; C22 -4.96 1.50 3.00; H23 -5.90 1.95 2.63; H24 -4.94 1.55 4.10; H25 -4.94 0.44 2.68; Cl26 2.26 -0.05 2.29; Cl27 0.85 3.27 2.07; Al28 4.39 4.06 1.90; C29 4.06 6.37 2.23; H30 3.93 7.46 2.07; H31 4.94 6.29 2.89; H32 3.15 6.07 2.78; C33 4.24 3.64 3.84; H34 5.02 4.13 4.45; H35 4.30 2.55 3.99; H36 3.26 3.97 4.22; Ni(s) 0.18 0.13 -1.36; Al(s) 0.14 2.17 0.05; Al(s) 2.18 0.11 0.03; Al(s) -1.85 0.09 -0.05; Al(s) 0.10 -1.97 -0.03; Al(s) -3.92 2.21 0.18; Al(s) 2.23 4.09 0.04; Al(s) 4.20 6.18 0.13; Al(s) 6.21 4.20 0.04; Al(s) 4.20 2.19 -0.02"}}, "notes": ["Whatever has over nine atoms other than H is in a wider cell than the rest. Each energy is taken against its own cell's clean slab."], "run_times": ["a search for a fragment's poses with the learned potential PET-MAD (153 atoms): 1,703 s on 16 vCPUs (AMD EPYC).", "a search for a step's saddles with the learned potential PET-MAD, 2 runs (162 atoms): 6,507 to 8,327 s each on 16 vCPUs (AMD EPYC).", "rev-vdW-DF2 search for a saddle and its ends in our DFT code, with the learned potential PET-MAD choosing the steps, 2 runs (162 atoms): 2,206 to 4,240 s each on 16 vCPUs (Intel Xeon).", "rev-vdW-DF2 relaxation of a slab in our DFT code (126 atoms): 69 s on 16 vCPUs (Intel Xeon).", "rev-vdW-DF2 single point on a slab in our DFT code, with a search for lower electronic states, 3 runs (126 to 162 atoms): 56 to 1,090 s each on 16 vCPUs (Intel Xeon).", "r²SCAN+rVV10 single point on a slab in our DFT code, with a search for lower electronic states, 2 runs (126 to 162 atoms): 351 to 450 s each on 16 vCPUs (AMD EPYC).", "optB88-vdW single point on a slab in our DFT code, with a search for lower electronic states, 2 runs (126 to 162 atoms): 207 to 435 s each on 16 vCPUs (Intel Xeon).", "RPBE single point on a slab in our DFT code, with a search for lower electronic states, 2 runs (126 to 162 atoms): 76 to 165 s each on 16 vCPUs (AMD EPYC).", "searches for saddles and their ends with a learned potential, and not DFT (162 atoms): 41 s on one shared H100.", "rev-vdW-DF2 force constants of an adsorbate by finite differences in our DFT code, 6 runs (162 atoms): 717 to 1,419 s each on 16 vCPUs (AMD EPYC)."]}